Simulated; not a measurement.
{"formula": "C11H6Fe3N2O8S2", "space_group": "P-1", "property": "electric field gradients and quadrupole couplings", "method": {"name": "r²SCAN+rVV10", "program": "dft", "known_error": "In our tests on 74 crystals, 83 quadrupole couplings of various elements lay typically 10% from the measured ones, and within 25% four times in five, though small ones can be far off."}, "notes": ["The gradients are for atoms at rest. Vzz is the tensor's principal value of largest size. A coupling is the size of eQVzz/h, for the isotope's tabulated quadrupole moment Q (Stone, IAEA, INDC(NDS)-0833, 2021). A site's number counts its element's sites in the structure's order.", "Our tests had no ²H, and no ¹⁴N in a molecule. Where water or a CH₃, NH₃ or NH₄ group turns, a measured coupling is an average, and can be far smaller.", "The remaining notes are on the crystal's structure and ground state.", "In a crystal of molecules, the gap in r²SCAN+rVV10 was typically 35 to 45% narrower than by G₀W₀ in our tests."], "caution": "Some of these results are doubtful; see the notes after them.", "structure": {"cell": {"a": 8.356, "b": 9.68, "c": 11.651, "alpha": 79.27, "beta": 73.14, "gamma": 68.09}, "sites": [["Fe", "2i", 0.0712, 0.2294, 0.2885], ["Fe", "2i", 0.111, 0.5751, 0.2112], ["Fe", "2i", 0.3482, 0.3094, 0.2019], ["C", "2i", 0.0848, 0.0903, 0.2021], ["C", "2i", 0.1401, 0.3296, 0.7469], ["C", "2i", 0.1411, 0.6854, 0.0733], ["C", "2i", 0.1321, 0.0979, 0.4101], ["C", "2i", 0.1476, 0.6892, 0.2947], ["C", "2i", 0.1605, 0.7002, 0.6593], ["C", "2i", 0.4298, 0.2524, 0.628], ["C", "2i", 0.4342, 0.2114, 0.7608], ["C", "2i", 0.4542, 0.4445, 0.1591], ["C", "2i", 0.4651, 0.2043, 0.0776], ["C", "2i", 0.4794, 0.183, 0.2957], ["O", "2i", 0.0892, 0.0012, 0.1479], ["O", "2i", 0.1598, 0.756, 0.983], ["O", "2i", 0.1686, 0.759, 0.3553], ["O", "2i", 0.1771, 0.0171, 0.489], ["O", "2i", 0.3119, 0.6476, 0.6262], ["O", "2i", 0.4359, 0.9035, 0.6443], ["O", "2i", 0.4522, 0.486, 0.872], ["O", "2i", 0.4584, 0.8661, 0.0029], ["N", "2i", 0.2388, 0.2991, 0.6359], ["N", "2i", 0.2481, 0.2858, 0.8212], ["H", "2i", 0.1884, 0.3381, 0.5623], ["H", "2i", 0.2051, 0.3015, 0.9099], ["H", "2i", 0.4725, 0.0908, 0.785], ["H", "2i", 0.478, 0.3456, 0.589], ["H", "2i", 0.5046, 0.159, 0.573], ["H", "2i", 0.5219, 0.253, 0.7862], ["S", "2i", 0.1065, 0.388, 0.1248], ["S", "2i", 0.1291, 0.3967, 0.365]], "relaxed_in": "r²SCAN+rVV10", "starting_structure": "a measured one from the Crystallography Open Database"}, "values": {"sites": {"Fe1": {"Vzz_1e21_V_per_m2": -2.06, "asymmetry": 0.98}, "Fe2": {"Vzz_1e21_V_per_m2": 4.04, "asymmetry": 0.12}, "Fe3": {"Vzz_1e21_V_per_m2": -2.95, "asymmetry": 0.62}, "C1": {"Vzz_1e21_V_per_m2": -6.78, "asymmetry": 0.07}, "C2": {"Vzz_1e21_V_per_m2": 4.51, "asymmetry": 0.83}, "C3": {"Vzz_1e21_V_per_m2": -6.69, "asymmetry": 0.11}, "C4": {"Vzz_1e21_V_per_m2": -6.78, "asymmetry": 0.09}, "C5": {"Vzz_1e21_V_per_m2": -6.63, "asymmetry": 0.12}, "C6": {"Vzz_1e21_V_per_m2": -6.6, "asymmetry": 0.02}, "C7": {"Vzz_1e21_V_per_m2": 3.15, "asymmetry": 0.38}, "C8": {"Vzz_1e21_V_per_m2": 3.18, "asymmetry": 0.35}, "C9": {"Vzz_1e21_V_per_m2": -6.19, "asymmetry": 0.07}, "C10": {"Vzz_1e21_V_per_m2": -6.58, "asymmetry": 0.1}, "C11": {"Vzz_1e21_V_per_m2": -6.59, "asymmetry": 0.11}, "O1": {"Vzz_1e21_V_per_m2": -1.6, "asymmetry": 0.62, "isotope": "17O", "quadrupole_coupling_size_MHz": 0.993, "highest_NQR_line_MHz": 0.28}, "O2": {"Vzz_1e21_V_per_m2": -1.27, "asymmetry": 0.52, "isotope": "17O", "quadrupole_coupling_size_MHz": 0.786, "highest_NQR_line_MHz": 0.225}, "O3": {"Vzz_1e21_V_per_m2": 0.89, "asymmetry": 0.89, "isotope": "17O", "quadrupole_coupling_size_MHz": 0.553, "highest_NQR_line_MHz": 0.149}, "O4": {"Vzz_1e21_V_per_m2": -1.46, "asymmetry": 0.8, "isotope": "17O", "quadrupole_coupling_size_MHz": 0.905, "highest_NQR_line_MHz": 0.247}, "O5": {"Vzz_1e21_V_per_m2": -1.03, "asymmetry": 0.26, "isotope": "17O", "quadrupole_coupling_size_MHz": 0.637, "highest_NQR_line_MHz": 0.189}, "O6": {"Vzz_1e21_V_per_m2": 1.45, "asymmetry": 0.5, "isotope": "17O", "quadrupole_coupling_size_MHz": 0.897, "highest_NQR_line_MHz": 0.258}, "O7": {"Vzz_1e21_V_per_m2": 1.58, "asymmetry": 0.83, "isotope": "17O", "quadrupole_coupling_size_MHz": 0.981, "highest_NQR_line_MHz": 0.267}, "O8": {"Vzz_1e21_V_per_m2": 1.09, "asymmetry": 0.81, "isotope": "17O", "quadrupole_coupling_size_MHz": 0.677, "highest_NQR_line_MHz": 0.185}, "N1": {"Vzz_1e21_V_per_m2": -7.97, "asymmetry": 0.29, "Vzz_axis": "along b", "isotope": "14N", "quadrupole_coupling_size_MHz": 3.94, "highest_NQR_line_MHz": 3.24}, "N2": {"Vzz_1e21_V_per_m2": -8.19, "asymmetry": 0.24, "Vzz_axis": "at 89° to the line to its nearest atom, an H", "isotope": "14N", "quadrupole_coupling_size_MHz": 4.05, "highest_NQR_line_MHz": 3.28}, "H1": {"Vzz_1e21_V_per_m2": 3.43, "asymmetry": 0.17, "isotope": "2H", "quadrupole_coupling_size_MHz": 0.237, "highest_NQR_line_MHz": 0.188}, "H2": {"Vzz_1e21_V_per_m2": 3.54, "asymmetry": 0.18, "isotope": "2H", "quadrupole_coupling_size_MHz": 0.245, "highest_NQR_line_MHz": 0.194}, "H3": {"Vzz_1e21_V_per_m2": 2.7, "asymmetry": 0.05, "isotope": "2H", "quadrupole_coupling_size_MHz": 0.187, "highest_NQR_line_MHz": 0.143}, "H4": {"Vzz_1e21_V_per_m2": 2.68, "asymmetry": 0.05, "isotope": "2H", "quadrupole_coupling_size_MHz": 0.185, "highest_NQR_line_MHz": 0.141}, "H5": {"Vzz_1e21_V_per_m2": 2.75, "asymmetry": 0.04, "isotope": "2H", "quadrupole_coupling_size_MHz": 0.19, "highest_NQR_line_MHz": 0.144}, "H6": {"Vzz_1e21_V_per_m2": 2.81, "asymmetry": 0.04, "isotope": "2H", "quadrupole_coupling_size_MHz": 0.194, "highest_NQR_line_MHz": 0.147}, "S1": {"Vzz_1e21_V_per_m2": -8.52, "asymmetry": 0.72, "isotope": "33S", "quadrupole_coupling_size_MHz": 14.3, "highest_NQR_line_MHz": 7.74}, "S2": {"Vzz_1e21_V_per_m2": -7.94, "asymmetry": 0.52, "isotope": "33S", "quadrupole_coupling_size_MHz": 13.3, "highest_NQR_line_MHz": 6.96}}}, "ground_state": {"method": "r²SCAN+rVV10", "program": "dft", "energy_above_hull_meV_per_atom": 284, "magnetic_order": "none"}, "notes_on_the_results": {"notes": ["By Löwdin's projections, N1's p orbital along the axis of Vzz holds 1.61 electrons, and the two across it 1.22 each on average; N2's p orbital along the axis of Vzz holds 1.61 electrons, and the two across it 1.22 each on average. These counts move charge from anions to cations, so they compare only between sites with like neighbours, and to about 0.03 electron. In our tests such counts followed large changes of a gradient, but not always those of about 10%.", "Where the asymmetry is near 1, Vzz's sign and axis say little.", "The remaining notes are on the crystal's structure and ground state.", "Its volume ends 9% smaller than in the measured structure from which it began. The calculation leaves out thermal and zero-point expansion."]}, "run_times": {"this_property": ["r²SCAN+rVV10 single point with electric field gradients (64 atoms, 60 k-points): 2.1 min on 16 vCPUs (Intel Xeon).", "r²SCAN+rVV10 single point (64 atoms, 60 k-points): 2.2 min on 16 vCPUs (Intel Xeon).", "Together these used 70 vCPU-minutes."]}}